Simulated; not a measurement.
{"formula": "SnP4O12", "space_group": "C2/c", "property": "band gap", "method": {"name": "HSE06, without phonons or spin–orbit coupling, but for the values that name the coupling", "program": "dft", "known_error": "In our tests on crystals other than halides to which it gave 4 to 6 eV, HSE06 missed 14 measured band gaps by 0.4 eV on average, nearly always too narrow, and 28 edges of absorption by as much, either way."}, "notes": ["The change that spin–orbit coupling makes to the gap is from HSE06 made self-consistent with it.", "Coordinates of k are in the reciprocal axes of the conventional cell."], "caution": "The crystal's structure or ground state is in some doubt; see the notes after the results.", "values": {"band_gap_eV": 5.75, "gap_type": "direct", "valence_top_at": "Γ", "conduction_bottom_at": "Γ", "least_direct_gap_eV": 5.75, "band_gap_with_spin_orbit_eV": 5.75, "least_direct_gap_with_spin_orbit_eV": 5.75}, "structure": {"cell": {"a": 12.106, "b": 8.291, "c": 10.261, "beta": 121.09}, "sites": [["Sn", "4e", 0, 0.055, 0.25], ["P", "8f", 0.002, 0.2635, 0.9736], ["P", "8f", 0.206, 0.4884, 0.1841], ["O", "8f", 0.0229, 0.2315, 0.3999], ["O", "8f", 0.0277, 0.1214, 0.904], ["O", "8f", 0.1086, 0.3655, 0.657], ["O", "8f", 0.1225, 0.3794, 0.0336], ["O", "8f", 0.1914, 0.0582, 0.3416], ["O", "8f", 0.2412, 0.408, 0.3263]], "relaxed_in": "r²SCAN", "starting_structure": "a calculated one from the Alexandria database"}, "ground_state": {"method": "r²SCAN", "program": "dft", "energy_above_hull_meV_per_atom": 20, "band_gap_eV": 4.56, "band_gap_with_spin_orbit_eV": 4.57, "magnetic_order": "none"}, "notes_on_the_results": {"notes": ["The valence bands are as high at a point near k = (0.17, 0, −0.33), to within 0.01 eV.", "The remaining notes are on the crystal's structure and ground state.", "Only estimates put some other structures of this formula higher, so one may still be lower. They rest partly on a stored DFT result in the DFT code's r²SCAN+rVV10, shifted by a fit to the scale of the DFT code's r²SCAN, and partly on structures that a learned potential relaxed, and DFT didn't."]}, "run_times": {"this_property": ["HSE06 single point with band energies, 2 runs (34 atoms): 15 s (12 k-points, bands at 1 k-point) and 33 s (16 k-points, bands at 4 k-points) on 16 vCPUs (AMD EPYC).", "HSE06+SOC single point with band energies (34 atoms, 12 k-points, bands at 1 k-point): 76 s on 32 vCPUs (AMD EPYC).", "Together these used 53 vCPU-minutes."]}}